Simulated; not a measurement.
{"formula": "C9H7NaO7", "space_group": "P-1", "property": "refractive index and optical absorption", "method": {"name": "r²SCAN+rVV10 by independent particles, moved to HSE06's gap, without excitons, local fields, phonons or spin–orbit coupling", "program": "dft", "known_error": "In our tests on 54 crystals with direct gaps over 1.2 eV, it missed the refractive index measured below the gap by 3% on average, while Abbe numbers were about a quarter too high, and absorption near the edge was often only half the measured."}, "notes": ["Local fields, which are strong in a molecule or a molecular ion, would lower the index most along its bonds, and can halve the birefringence, though they hardly changed a carbonate's.", "Coordinates of k are in the reciprocal axes of the conventional cell.", "The remaining notes are on the crystal's structure and ground state.", "The gap in r²SCAN+rVV10 is typically 20 to 30% too narrow, by our tests."], "caution": "The crystal's structure or ground state is in some doubt; see the notes after the results.", "values": {"refractive_index_at_long_wavelengths": 1.72, "electronic_permittivity": 2.97, "refractive_index_at_589_nm": 1.77, "refractive_index_at_589_nm_by_polarisation": {"at 4° from b": 1.55, "at 28° from a": 1.82, "at 29° from c": 1.92}, "birefringence_at_long_wavelengths": 0.324, "birefringence_at_589_nm": 0.37, "abbe_number": 23, "onset_of_direct_absorption_at_1_per_μm_eV": 4.43, "onset_above_band_gap_eV": 0.14, "onset_of_direct_absorption_at_10_per_μm_eV": 4.53, "direct_absorption_at_589_nm_per_μm": 0, "efficiency_of_an_ideal_solar_cell_0.5_μm_thick_by_direct_absorption_percent": 0.0}, "structure": {"cell": {"a": 6.873, "b": 6.876, "c": 10.524, "alpha": 87.86, "beta": 83.17, "gamma": 68.17}, "sites": [["Na", "2i", 0.2163, 0.3234, 0.4123], ["H", "2i", -0.0317, 0.8238, 0.0876], ["H", "2i", 0.0684, 0.3396, 0.1588], ["H", "2i", 0.1146, 0.7573, 0.6942], ["H", "2i", 0.2013, 0.513, 0.6757], ["H", "2i", 0.2403, 0.9853, 0.5739], ["H", "2i", 0.2375, 0.7695, 0.8999], ["H", "2i", 0.3004, 0.2667, 0.8519], ["C", "2i", 0.0244, 0.8289, 0.3367], ["C", "2i", 0.1273, 0.8071, 0.1012], ["C", "2i", 0.1827, 0.8123, 0.2236], ["C", "2i", 0.2773, 0.776, 0.9958], ["C", "2i", 0.3599, 0.2854, 0.1031], ["C", "2i", 0.3899, 0.7861, 0.2409], ["C", "2i", 0.4441, 0.8089, 0.3722], ["C", "2i", 0.4605, 0.2466, 0.865], ["C", "2i", 0.4835, 0.7499, 0.0122], ["O", "2i", 0.0533, 0.693, 0.4185], ["O", "2i", 0.0769, 0.6348, 0.7111], ["O", "2i", 0.1497, 0.0034, 0.6629], ["O", "2i", 0.1688, 0.3104, 0.0771], ["O", "2i", 0.309, 0.9618, 0.4368], ["O", "2i", 0.3872, 0.3154, 0.5921], ["O", "2i", 0.4057, 0.292, 0.2113]], "relaxed_in": "r²SCAN+rVV10", "starting_structure": "a measured one from the Crystallography Open Database"}, "ground_state": {"method": "r²SCAN+rVV10", "program": "dft", "energy_above_hull_meV_per_atom": 132, "magnetic_order": "none"}, "notes_on_the_results": {"notes": ["Every transition is moved up by 0.87 eV, which makes the least direct gap 4.43 eV, as in HSE06. The band gap in HSE06 is 4.29 eV, and without phonons nothing is absorbed between the two.", "The transition across r²SCAN+rVV10's least direct gap, at a point near k = (0.15, 0.24, 0.01), is weak: its Kane energy 2|p|²/m is 0.34 eV, as a mean over polarisations. The first transition at that point whose mean Kane energy is 1 eV or more lies 1.19 eV higher.", "Some polarisation reaches 1 per μm at 4.43 eV, and at 4.70 eV all of them do, a spread of 0.27 eV. The first polarisation lies at 30° from a and the last at 23° from b, 81° apart.", "Up to 11 eV, the mean ε₂, smoothed, has peaks of 2.9 at 5.4 eV, 2.1 at 8.2 eV and 1.3 at 9.2 eV.", "The onsets share the error of HSE06's gap. In our tests on crystals other than halides to which it gave 4 to 6 eV, HSE06 missed 14 measured band gaps by 0.4 eV on average, nearly always too narrow, and 28 edges of absorption by as much, either way.", "The remaining notes are on the crystal's structure and ground state.", "Its volume ends 5% smaller than in the measured structure from which it began."]}, "run_times": {"this_property": ["HSE06 single point with band energies (48 atoms, 12 k-points, bands at 8 k-points): 63 s on 16 vCPUs (AMD EPYC).", "r²SCAN+rVV10 single point with independent-particle optics, 2 runs (48 atoms, 48 k-points): 32 s (1 k-point for the optics, 72 empty bands) and 6.6 min (114 empty bands) on 16 vCPUs (AMD EPYC).", "Together these used 2.2 vCPU-hours."]}}